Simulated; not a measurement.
{"formula": "Rh2Zn3", "space_group": "P4/m", "property": "optical response and colour of a metal", "method": {"name": "r²SCAN", "program": "dft", "known_error": "In our tests on 21 metals, its reflectance near 633 nm missed the measured one by 4 percentage points in the median, but by 19 to 28 in copper, TiN and AuAl₂, and in an earlier test by 38 in VN."}, "notes": ["The spectrum is that of independent particles, without local fields or spin–orbit coupling. The free electrons' damping isn't calculated, but taken as 0.1 eV. The transitions between bands are smeared by 0.1 eV, and their lifetimes, which would smooth peaks and dips, are left out.", "A reflectance is a flat surface's at normal incidence, and the colour is that of its mirror reflection in daylight. They and ε are means over polarisations. The film is free-standing and has that mean ε, and the sunlight is AM1.5G. The sphere is far smaller than the wavelength, and a value for a range is a mean over photon energy.", "The lowest plasmon is taken as the first energy at which ε₁ rises through zero with an ε₂ under 2, or under 5 if that zero is sharp. The strongest peak of energy loss can lie far higher. Over 8 eV ε₁ often grazes zero, so the plasmon can be many eV wide, and another zero could have counted. Its energy hasn't been tested against measurement."], "values": {"unscreened_plasma_energy_of_free_electrons_eV": 4.46, "polarisation_of_plasmon_and_onset": "none, as they are those of the mean ε", "lowest_plasmon_eV": 14.49, "interband_onset_eV": null, "reflectance_percent": {"450 nm": 50, "550 nm": 55, "633 nm": 58, "650 nm": 58}, "permittivity_at_633_nm": {"ε1": -4.0, "ε2": 20}, "interband_ε2": {"0.5 eV": 43, "0.75 eV": 27, "1 eV": 27, "1.25 eV": 28, "1.5 eV": 25, "2 eV": 19, "3 eV": 11, "5 eV": 9.8}, "plasmonic_quality_−ε1/ε2_at_633_nm": 0.2, "colour_CIELAB": {"L*": 79, "a*": 1, "b*": 5, "C*": 5}, "sunlight_absorbed_by_an_opaque_piece_percent": 42, "daylight_through_a_10_nm_film_percent": 27, "width_of_hyperbolic_range_eV": 0.0, "absorption_of_a_small_sphere_in_water_um2_per_um3": {"400 to 700 nm": 19, "700 to 1350 nm": 5.4}, "mean_interband_ε2_from_800_to_2500_nm": 28}, "structure": {"cell": {"a": 6.556, "c": 3.132}, "sites": [["Rh", "4j", 0.1991, 0.3786, 0], ["Zn", "1a", 0, 0, 0], ["Zn", "1d", 0.5, 0.5, 0.5], ["Zn", "4k", 0.1012, 0.6801, 0.5]], "relaxed_in": "r²SCAN", "starting_structure": "a calculated one from the Alexandria database"}, "ground_state": {"method": "r²SCAN", "program": "dft", "energy_above_hull_meV_per_atom": 8, "magnetic_order": "none"}, "notes_on_the_results": {"notes": ["The free electrons' plasma energy is 4.46 eV (4.5 across c and 4.4 along c). The mean ε₁ first rises through zero at 3.76 eV, but with an ε₂ of 7.2 that is too damped to count as a plasmon. The lowest zero that is sharp, or has little loss, is the plasmon at 14.49 eV.", "Up to 8 eV, the mean ε₂ of the transitions between bands has a local peak of 11 at 5.1 eV. It is already over 1 at 0.3 eV, the lowest energy that is looked at, so no onset is given. A clear window, in which it stays under 1 just above the plasmon, is looked for only where the plasmon lies under 5 eV.", "Between 0.5 and 5 eV, a small sphere of it in water absorbs with its most prominent peak at 3.76 eV, where its cross-section for each volume is 45 μm² per μm³ and ε is −0.32 + 7.3i for the polarisation that absorbs most. The sphere's plasmon needs ε₁ near −3.5 and a small ε₂.", "From 0.95 eV to 1.48 eV, ε₁ is negative for one polarisation and positive for another, and that is the widest of several such stretches. But to count as hyperbolic it has to be larger in size than ε₂ in both, and no such range is 0.05 eV wide. Within that stretch it comes nearest at 1.09 eV, where ε is −3.5 + 28i across c and 3.9 + 31i along c."]}, "run_times": {"this_property": ["r²SCAN single point with independent-particle optics (10 atoms, 450 k-points, 225-point k-mesh for the optics, 135 bands, k·p interpolation between the k-points): 80 s on 4 vCPUs (AMD EPYC)."]}}